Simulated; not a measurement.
{"material": "amorphous Ga₀.₆Al₀.₄O₁.₅ on GaN", "family": "amorphous insulators on GaN and silicon carbide", "design": {"channel": "GaN", "host": "Ga", "guest": "Al", "share": 0.4, "nitrogen": 0}, "what": "band alignment of amorphous Ga₀.₆Al₀.₄O₁.₅ on GaN(0001)", "method": "The line-up is the mean of 10 stacks in r²SCAN, and the insulator's edges are the median of 6 vibrating cells in dielectric-dependent PBE0. All were quenched with the learned potential PET-MAD. The channel's edges are HSE06's, with spin–orbit coupling. The code is our DFT code, but for the channel's lattice and spin–orbit shift and the permittivity, which are VASP's. The interfaces are abrupt, with no interlayer. A stack has a gap if r²SCAN gives it over 0.3 eV at its one k-point. The others are averaged in, and the barriers are unsound if they are the majority. The optical permittivity is from r²SCAN in VASP.", "check_against_measurements": {"summary": "Barriers for holes were compared with 18 photoemission values from three groups, mostly of simple oxides on GaN. A change of insulator within one group's values was 0.63 eV off, against 1.03 eV for predicting no change, but among the metal oxides alone it was hardly better than predicting no change. Barriers for electrons failed the same check (1.6 eV off, no better than no change), and oxynitrides, the interface's own dipole and the other properties are unchecked.", "properties": {"barrier for holes": {"bar": "missed, with an error in a change of 0.63 eV, where 0.5 was allowed and predicting no change gives 1.03", "least_change_taken_as_resolved": "0.65 eV"}}, "failed": {"barrier for electrons": "an error in a change of 1.63 eV, against a bar of 0.50 and 1.60 for predicting no change"}}, "known_limit": "Against 12 measured cases on GaN and SiC, ten of this method's conduction edges were within about 0.8 eV, as often high as low. MgO's was about 3 eV too low, and that of an oxide of Al and Ti 1.5 eV too high. So a change in the barrier for electrons between insulators was no better than predicting none.", "caveats": ["By our own rule, a cell is partly crystallised if its cations' strongest Bragg peak is over half a perfect crystal's. Glassy ones have 0.15 to 0.4 of it, and some lie between.", "The hybrid's gaps of these glasses can miss those of real films by about 2 eV either way. Silica's is 9.9 eV against a measured 8.9 (Afanas'ev and Stesmans, 2000), and MgO's barriers on GaN are 2.3 eV for holes and 0.1 for electrons, against a measured 1.2 and 2.8 (Supardan and colleagues, 2019)."], "against_photoemission": "This very pair wasn't compared. In the check's Ga₂O₃ on GaN, the insulator's conduction edge over the channel's valence edge is 0.38 eV below one group's measured value, and the barrier for holes is within 0.1 eV of one group's measured value. This design may miss by another amount.", "percent_of_stacks_with_a_gap": 100.0, "channel_gap_ev": 3.154, "values": {"electron_barrier_ev": 1.032, "hole_barrier_ev": 1.198, "insulator_gap_ev": 5.383, "density_g_cm3": 4.226, "optical_permittivity": 3.096}, "standard_errors_of_sampling": {"electron_barrier_ev": 0.143, "hole_barrier_ev": 0.159, "insulator_gap_ev": 0.097, "density_g_cm3": 0.053, "optical_permittivity": 0.029}, "partly_crystallised_but_counted_with_the_rest": {"stacks": "0 of 10", "cells_of_the_glass": "0 of 6"}, "definitions": "The barrier for holes is the channel's valence edge less the insulator's, and that for electrons is the insulator's conduction edge less the channel's. By our own rule, the glass's valence edge passes over one filled level for every 20 anions, which in oxides usually puts it 0.2 to 0.7 eV under the highest, and with nitrogen can put it further. Its conduction edge passes over up to as many empty levels that are spread over fewer than ten atoms.", "run_times": ["r²SCAN and HSE06 on the channel's crystal in our DFT code (4 atoms): 11 s on 16 vCPUs (Intel Xeon).", "melt, quench and vibrations of the glass with PET-MAD, 6 runs (125 atoms): 1,431 to 3,516 s each on 4 vCPUs (AMD EPYC, Intel Xeon).", "r²SCAN relaxation of the glass in our DFT code, 6 runs (125 atoms): 185 to 654 s each on 16 vCPUs (AMD EPYC, Intel Xeon).", "levels of the glass in our DFT code, once with HSE06 and twice with dielectric-dependent PBE0, 6 runs (125 atoms): 289 to 630 s each on 16 vCPUs (AMD EPYC, Intel Xeon).", "melt and quench of the insulator on the channel with PET-MAD, 10 runs (307 atoms): 743 to 2,523 s each on 16 vCPUs (AMD EPYC, Intel Xeon).", "r²SCAN relaxation of the stack in our DFT code, 10 runs (397 atoms): 287 to 835 s each on 16 vCPUs (AMD EPYC, Intel Xeon)."]}